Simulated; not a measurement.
{"formula": "VSBr", "space_group": "P2_1/m", "property": "magnetic ground state among collinear orders", "method": {"name": "r²SCAN+rVV10", "program": "dft", "known_error": "On insulators without a U in our tests, it told rightly whether a magnet has a net moment or is an antiferromagnet in 124 of 135, missed measured ordered moments by 0.4 μB on average, and gave an order to 9 of 22 that really have none. Its competing phases and elements may have used any of our builds. Put on one zero, their energies agreed within 0.13 meV per atom in nine of ten, but about one magnetic run in fifty ended in another state."}, "notes": ["The moments are spins alone, and a site's is that within a sphere whose radius is about 0.4 of its atom's shortest bond.", "Without a U, the gap in r²SCAN+rVV10 of a compound with moments on an open d shell can be several times too narrow."], "caution": "Some of these results are doubtful; see the notes after them.", "structure": {"cell": {"a": 6.06, "b": 3.544, "c": 6.403, "beta": 108.48}, "sites": [["V", "2e", 0.1998, 0.25, 0.4954], ["S", "2e", 0.9943, 0.25, 0.7377], ["Br", "2e", 0.503, 0.25, 0.2661]], "relaxed_in": "r²SCAN+rVV10", "starting_structure": "a calculated one from the Alexandria database"}, "values": {"magnetic_order": "ferromagnetic", "kind_of_order_is_decided_in_this_method": false, "net_moment_μB_per_formula_unit": 2.0, "magnetisation_T": 0.36, "site_moments_μB": {"V": 1.72, "S": -0.09}, "list_of_orders": [{"order": "spins opposed in none of the V–V pairs at 3.02 Å, none at 4.03 Å and all at 6.29 Å", "energy_meV_per_magnetic_atom": -0.2}, {"order": "parallel spins", "energy_meV_per_magnetic_atom": 0}, {"order": "spins opposed in none of the V–V pairs at 3.02 Å, all at 4.03 Å and all at 6.29 Å", "energy_meV_per_magnetic_atom": 4.0}, {"order": "spins opposed in none of the V–V pairs at 3.02 Å, all at 4.03 Å and none at 6.29 Å", "energy_meV_per_magnetic_atom": 4.6}, {"order": "spins opposed in all of the V–V pairs at 3.02 Å, none at 4.03 Å and none at 6.29 Å", "energy_meV_per_magnetic_atom": 252}]}, "ground_state": {"method": "r²SCAN+rVV10", "program": "dft", "energy_above_hull_meV_per_atom": 6}, "notes_on_the_results": {"notes": ["By their coarse meshes of k-points, the list's energies can be several meV off.", "The magnetic order is undecided, since the lowest states are too close to rank with confidence. One of them has opposed spins and no net moment, and the values are for another.", "No state is clearly lower than this one, of those found from 19 collinear starts. The list's distances and energies, per V, are from rougher runs with fewer k-points, on the structure relaxed from parallel spins. With the two compared states relaxed and with the full k-points, the best other state lies 0.2 meV per V lower. That is so slight that parallel spins are shown by convention. The gap depends on the order: in r²SCAN+rVV10 and on the same k-points, another state, with opposed spins and no net moment, has a gap that is 0.16 eV wider. The list leaves out further states, from +89 up."]}}